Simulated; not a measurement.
{"series": "A molecule breaks one of a surface atom's bonds (the etchant: HF; the proton's relay: none; the surface: Si(111), with one H on each top Si atom; the site: 1; the bond: to *Si (a back bond); the atom's bonds to the solid: 1; the added atom: Si)", "what_changes": "the atom's end groups", "about": "These values are gathered from the members' own records, and the series may have further members that aren't given here. A pair of members is compared in the methods that have both. The methods disagree on it if two put it in opposite orders, each by more than any stated margin, and it's otherwise too close to tell if one is within that margin. Signs are counted likewise. A percentage is null where the mean size is within the margin. Agreement between methods doesn't show that they're right.", "quantities": [{"quantity": "the barrier from the lowest earlier minimum on the surface to the saddle, in eV", "methods_and_checks": ["Plane-wave PAW DFT on slabs in the DFT code, with no zero-point terms. A learned potential proposed the structures, r²SCAN+rVV10 converged them, and any other method is a single point on those. Where 17 saddles from the same search were set against experiments, mostly for small molecules on silicon and metals, r²SCAN+rVV10's energy from the gas was off by 0.38 eV on average (70% of their mean size), and too low in 16. Against seven measured activation energies of eliminations from silanes, halodisilanes and germanes in the gas, r²SCAN+rVV10 with zero-point terms was off by 0.18 eV on average (8%), and missed our mark on the changes between like reactions (0.28 eV off, or about 100% of their mean size). On those molecules ωB97M-V (7%) and CCSD(T) (5%) met our marks. The highest step of one atom's removal didn't predict the measured activation energies of eight whole etches of Si and SiO₂, and missed our mark. Three of those, all by halogens or their atoms, had a stage for which no path to a stable product was found, and the other five were off by 0.8 eV on average (about 80%). RPBE has no dispersion term, so can put a state that dispersion binds, as it does a large adsorbed molecule, far too high. The methods' agreement is therefore also counted without it. A value “on a cluster” is a hybrid's on the slab, corrected to the named method on a cluster that is cut from it, and so isn't independent of that hybrid's."], "members": [{"member": "Cl₃", "r²SCAN+rVV10": 1.8, "CCSD(T) on a cluster": 2.2, "HSE06-D3(BJ)": 2.03, "rev-vdW-DF2": 1.78, "RPBE": 1.92, "ωB97M-V": 2.07}, {"member": "F₃", "r²SCAN+rVV10": 1.41, "CCSD(T) on a cluster": 1.8, "HSE06-D3(BJ)": 1.63, "rev-vdW-DF2": 1.46, "RPBE": 1.67, "ωB97M-V": 1.66}, {"member": "HF₂", "r²SCAN+rVV10": 1.33, "CCSD(T) on a cluster": 1.73, "HSE06-D3(BJ)": 1.55, "rev-vdW-DF2": 1.34, "RPBE": 1.52, "ωB97M-V": 1.57}, {"member": "H₂(OH)", "r²SCAN+rVV10": 1.49, "CCSD(T) on a cluster": 1.82, "HSE06-D3(BJ)": 1.65, "rev-vdW-DF2": 1.5, "RPBE": 1.62, "ωB97M-V": 1.68}, {"member": "H₂Cl", "r²SCAN+rVV10": 1.49, "CCSD(T) on a cluster": 1.84, "HSE06-D3(BJ)": 1.66, "rev-vdW-DF2": 1.48, "RPBE": 1.62, "ωB97M-V": 1.7}, {"member": "H₂F", "r²SCAN+rVV10": 1.35, "CCSD(T) on a cluster": 1.73, "HSE06-D3(BJ)": 1.55, "rev-vdW-DF2": 1.33, "RPBE": 1.5, "ωB97M-V": 1.56}, {"member": "H₃", "r²SCAN+rVV10": 1.44, "CCSD(T) on a cluster": 1.77, "HSE06-D3(BJ)": 1.59, "rev-vdW-DF2": 1.41, "RPBE": 1.56, "ωB97M-V": 1.62}], "agreement": {"margin": 0.03, "all methods but CCSD(T) on a cluster and RPBE": {"on_each_member's_sign": {"agree": 7, "disagree": 0}, "on_each_pair's_order": {"agree": 16, "disagree": 0, "too_close_to_tell": 5}}, "all methods": {"on_each_member's_sign": {"agree": 7, "disagree": 0}, "on_each_pair's_order": {"agree": 16, "disagree": 2, "too_close_to_tell": 3}}, "HSE06-D3(BJ) against r²SCAN+rVV10": {"on_each_member's_sign": {"agree": 7, "disagree": 0}, "on_each_pair's_order": {"agree": 16, "disagree": 0, "too_close_to_tell": 5}, "mean_difference": 0.193, "mean_absolute_difference_as_percent_of_the_mean_size": 13.1, "mean_absolute_difference_in_changes_between_members_as_percent_of_their_mean_size": 23.2}, "rev-vdW-DF2 against r²SCAN+rVV10": {"on_each_member's_sign": {"agree": 7, "disagree": 0}, "on_each_pair's_order": {"agree": 17, "disagree": 0, "too_close_to_tell": 4}, "mean_difference": -0.00143, "mean_absolute_difference_as_percent_of_the_mean_size": 1.5, "mean_absolute_difference_in_changes_between_members_as_percent_of_their_mean_size": 18.6}, "ωB97M-V against r²SCAN+rVV10": {"on_each_member's_sign": {"agree": 7, "disagree": 0}, "on_each_pair's_order": {"agree": 17, "disagree": 0, "too_close_to_tell": 4}, "mean_difference": 0.221, "mean_absolute_difference_as_percent_of_the_mean_size": 15.0, "mean_absolute_difference_in_changes_between_members_as_percent_of_their_mean_size": 23.7}, "CCSD(T) on a cluster against r²SCAN+rVV10": {"on_each_member's_sign": {"agree": 7, "disagree": 0}, "on_each_pair's_order": {"agree": 17, "disagree": 0, "too_close_to_tell": 4}, "mean_difference": 0.369, "mean_absolute_difference_as_percent_of_the_mean_size": 25.0, "mean_absolute_difference_in_changes_between_members_as_percent_of_their_mean_size": 22.0}, "RPBE against r²SCAN+rVV10": {"on_each_member's_sign": {"agree": 7, "disagree": 0}, "on_each_pair's_order": {"agree": 16, "disagree": 2, "too_close_to_tell": 3}, "mean_difference": 0.157, "mean_absolute_difference_as_percent_of_the_mean_size": 10.7, "mean_absolute_difference_in_changes_between_members_as_percent_of_their_mean_size": 32.8}}}, {"quantity": "the largest rise on the whole way from the reactants to the products, any desorption included, in eV", "methods_and_checks": ["Plane-wave PAW DFT on slabs in the DFT code, with no zero-point terms. A learned potential proposed the structures, r²SCAN+rVV10 converged them, and any other method is a single point on those. Where 17 saddles from the same search were set against experiments, mostly for small molecules on silicon and metals, r²SCAN+rVV10's energy from the gas was off by 0.38 eV on average (70% of their mean size), and too low in 16. Against seven measured activation energies of eliminations from silanes, halodisilanes and germanes in the gas, r²SCAN+rVV10 with zero-point terms was off by 0.18 eV on average (8%), and missed our mark on the changes between like reactions (0.28 eV off, or about 100% of their mean size). On those molecules ωB97M-V (7%) and CCSD(T) (5%) met our marks. The highest step of one atom's removal didn't predict the measured activation energies of eight whole etches of Si and SiO₂, and missed our mark. Three of those, all by halogens or their atoms, had a stage for which no path to a stable product was found, and the other five were off by 0.8 eV on average (about 80%). RPBE has no dispersion term, so can put a state that dispersion binds, as it does a large adsorbed molecule, far too high. The methods' agreement is therefore also counted without it. A value “on a cluster” is a hybrid's on the slab, corrected to the named method on a cluster that is cut from it, and so isn't independent of that hybrid's."], "members": [{"member": "Cl₃", "r²SCAN+rVV10": 1.8, "CCSD(T) on a cluster": 2.2, "HSE06-D3(BJ)": 2.03, "rev-vdW-DF2": 1.78, "RPBE": 1.92, "ωB97M-V": 2.07}, {"member": "F₃", "r²SCAN+rVV10": 1.41, "CCSD(T) on a cluster": 1.8, "HSE06-D3(BJ)": 1.63, "rev-vdW-DF2": 1.46, "RPBE": 1.67, "ωB97M-V": 1.66}, {"member": "HF₂", "r²SCAN+rVV10": 1.33, "CCSD(T) on a cluster": 1.73, "HSE06-D3(BJ)": 1.55, "rev-vdW-DF2": 1.34, "RPBE": 1.52, "ωB97M-V": 1.57}, {"member": "H₂(OH)", "r²SCAN+rVV10": 1.49, "CCSD(T) on a cluster": 1.82, "HSE06-D3(BJ)": 1.65, "rev-vdW-DF2": 1.5, "RPBE": 1.62, "ωB97M-V": 1.68}, {"member": "H₂Cl", "r²SCAN+rVV10": 1.49, "CCSD(T) on a cluster": 1.84, "HSE06-D3(BJ)": 1.66, "rev-vdW-DF2": 1.48, "RPBE": 1.62, "ωB97M-V": 1.7}, {"member": "H₂F", "r²SCAN+rVV10": 1.35, "CCSD(T) on a cluster": 1.73, "HSE06-D3(BJ)": 1.55, "rev-vdW-DF2": 1.33, "RPBE": 1.5, "ωB97M-V": 1.56}, {"member": "H₃", "r²SCAN+rVV10": 1.44, "CCSD(T) on a cluster": 1.77, "HSE06-D3(BJ)": 1.59, "rev-vdW-DF2": 1.41, "RPBE": 1.56, "ωB97M-V": 1.62}], "agreement": {"margin": 0.03, "all methods but CCSD(T) on a cluster and RPBE": {"on_each_member's_sign": {"agree": 7, "disagree": 0}, "on_each_pair's_order": {"agree": 16, "disagree": 0, "too_close_to_tell": 5}}, "all methods": {"on_each_member's_sign": {"agree": 7, "disagree": 0}, "on_each_pair's_order": {"agree": 16, "disagree": 2, "too_close_to_tell": 3}}, "HSE06-D3(BJ) against r²SCAN+rVV10": {"on_each_member's_sign": {"agree": 7, "disagree": 0}, "on_each_pair's_order": {"agree": 16, "disagree": 0, "too_close_to_tell": 5}, "mean_difference": 0.193, "mean_absolute_difference_as_percent_of_the_mean_size": 13.1, "mean_absolute_difference_in_changes_between_members_as_percent_of_their_mean_size": 23.2}, "rev-vdW-DF2 against r²SCAN+rVV10": {"on_each_member's_sign": {"agree": 7, "disagree": 0}, "on_each_pair's_order": {"agree": 17, "disagree": 0, "too_close_to_tell": 4}, "mean_difference": -0.00143, "mean_absolute_difference_as_percent_of_the_mean_size": 1.5, "mean_absolute_difference_in_changes_between_members_as_percent_of_their_mean_size": 18.6}, "ωB97M-V against r²SCAN+rVV10": {"on_each_member's_sign": {"agree": 7, "disagree": 0}, "on_each_pair's_order": {"agree": 17, "disagree": 0, "too_close_to_tell": 4}, "mean_difference": 0.221, "mean_absolute_difference_as_percent_of_the_mean_size": 15.0, "mean_absolute_difference_in_changes_between_members_as_percent_of_their_mean_size": 23.7}, "CCSD(T) on a cluster against r²SCAN+rVV10": {"on_each_member's_sign": {"agree": 7, "disagree": 0}, "on_each_pair's_order": {"agree": 17, "disagree": 0, "too_close_to_tell": 4}, "mean_difference": 0.369, "mean_absolute_difference_as_percent_of_the_mean_size": 25.0, "mean_absolute_difference_in_changes_between_members_as_percent_of_their_mean_size": 22.0}, "RPBE against r²SCAN+rVV10": {"on_each_member's_sign": {"agree": 7, "disagree": 0}, "on_each_pair's_order": {"agree": 16, "disagree": 2, "too_close_to_tell": 3}, "mean_difference": 0.157, "mean_absolute_difference_as_percent_of_the_mean_size": 10.7, "mean_absolute_difference_in_changes_between_members_as_percent_of_their_mean_size": 32.8}}}, {"quantity": "the saddle's energy from the gas, in eV", "methods_and_checks": ["Plane-wave PAW DFT on slabs in the DFT code, with no zero-point terms. A learned potential proposed the structures, r²SCAN+rVV10 converged them, and any other method is a single point on those. Where 17 saddles from the same search were set against experiments, mostly for small molecules on silicon and metals, r²SCAN+rVV10's energy from the gas was off by 0.38 eV on average (70% of their mean size), and too low in 16. Against seven measured activation energies of eliminations from silanes, halodisilanes and germanes in the gas, r²SCAN+rVV10 with zero-point terms was off by 0.18 eV on average (8%), and missed our mark on the changes between like reactions (0.28 eV off, or about 100% of their mean size). On those molecules ωB97M-V (7%) and CCSD(T) (5%) met our marks. The highest step of one atom's removal didn't predict the measured activation energies of eight whole etches of Si and SiO₂, and missed our mark. Three of those, all by halogens or their atoms, had a stage for which no path to a stable product was found, and the other five were off by 0.8 eV on average (about 80%). RPBE has no dispersion term, so can put a state that dispersion binds, as it does a large adsorbed molecule, far too high. The methods' agreement is therefore also counted without it. A value “on a cluster” is a hybrid's on the slab, corrected to the named method on a cluster that is cut from it, and so isn't independent of that hybrid's."], "members": [{"member": "Cl₃", "r²SCAN+rVV10": 1.58, "CCSD(T) on a cluster": 2.03, "HSE06-D3(BJ)": 1.84, "rev-vdW-DF2": 1.59, "RPBE": 1.91, "ωB97M-V": 1.89}, {"member": "F₃", "r²SCAN+rVV10": 1.18, "CCSD(T) on a cluster": 1.6, "HSE06-D3(BJ)": 1.44, "rev-vdW-DF2": 1.26, "RPBE": 1.64, "ωB97M-V": 1.46}, {"member": "HF₂", "r²SCAN+rVV10": 1.05, "CCSD(T) on a cluster": 1.46, "HSE06-D3(BJ)": 1.3, "rev-vdW-DF2": 1.1, "RPBE": 1.47, "ωB97M-V": 1.3}, {"member": "H₂(OH)", "r²SCAN+rVV10": 1.06, "CCSD(T) on a cluster": 1.43, "HSE06-D3(BJ)": 1.25, "rev-vdW-DF2": 1.1, "RPBE": 1.42, "ωB97M-V": 1.28}, {"member": "H₂Cl", "r²SCAN+rVV10": 1.24, "CCSD(T) on a cluster": 1.63, "HSE06-D3(BJ)": 1.43, "rev-vdW-DF2": 1.25, "RPBE": 1.56, "ωB97M-V": 1.48}, {"member": "H₂F", "r²SCAN+rVV10": 1.05, "CCSD(T) on a cluster": 1.44, "HSE06-D3(BJ)": 1.27, "rev-vdW-DF2": 1.06, "RPBE": 1.42, "ωB97M-V": 1.27}, {"member": "H₃", "r²SCAN+rVV10": 1.28, "CCSD(T) on a cluster": 1.65, "HSE06-D3(BJ)": 1.45, "rev-vdW-DF2": 1.27, "RPBE": 1.59, "ωB97M-V": 1.5}], "agreement": {"margin": 0.03, "all methods but CCSD(T) on a cluster and RPBE": {"on_each_member's_sign": {"agree": 7, "disagree": 0}, "on_each_pair's_order": {"agree": 15, "disagree": 0, "too_close_to_tell": 6}}, "all methods": {"on_each_member's_sign": {"agree": 7, "disagree": 0}, "on_each_pair's_order": {"agree": 15, "disagree": 2, "too_close_to_tell": 4}}, "HSE06-D3(BJ) against r²SCAN+rVV10": {"on_each_member's_sign": {"agree": 7, "disagree": 0}, "on_each_pair's_order": {"agree": 15, "disagree": 0, "too_close_to_tell": 6}, "mean_difference": 0.22, "mean_absolute_difference_as_percent_of_the_mean_size": 18.2, "mean_absolute_difference_in_changes_between_members_as_percent_of_their_mean_size": 21.1}, "rev-vdW-DF2 against r²SCAN+rVV10": {"on_each_member's_sign": {"agree": 7, "disagree": 0}, "on_each_pair's_order": {"agree": 15, "disagree": 0, "too_close_to_tell": 6}, "mean_difference": 0.0271, "mean_absolute_difference_as_percent_of_the_mean_size": 2.5, "mean_absolute_difference_in_changes_between_members_as_percent_of_their_mean_size": 17.0}, "ωB97M-V against r²SCAN+rVV10": {"on_each_member's_sign": {"agree": 7, "disagree": 0}, "on_each_pair's_order": {"agree": 16, "disagree": 0, "too_close_to_tell": 5}, "mean_difference": 0.249, "mean_absolute_difference_as_percent_of_the_mean_size": 20.6, "mean_absolute_difference_in_changes_between_members_as_percent_of_their_mean_size": 18.8}, "CCSD(T) on a cluster against r²SCAN+rVV10": {"on_each_member's_sign": {"agree": 7, "disagree": 0}, "on_each_pair's_order": {"agree": 16, "disagree": 0, "too_close_to_tell": 5}, "mean_difference": 0.4, "mean_absolute_difference_as_percent_of_the_mean_size": 33.2, "mean_absolute_difference_in_changes_between_members_as_percent_of_their_mean_size": 16.1}, "RPBE against r²SCAN+rVV10": {"on_each_member's_sign": {"agree": 7, "disagree": 0}, "on_each_pair's_order": {"agree": 15, "disagree": 2, "too_close_to_tell": 4}, "mean_difference": 0.367, "mean_absolute_difference_as_percent_of_the_mean_size": 30.5, "mean_absolute_difference_in_changes_between_members_as_percent_of_their_mean_size": 30.9}}}, {"quantity": "the adsorption energy, in eV", "methods_and_checks": ["Plane-wave PAW DFT on slabs in the DFT code, with no zero-point terms. A learned potential proposed the structures, r²SCAN+rVV10 converged them, and any other method is a single point on those. Where 17 saddles from the same search were set against experiments, mostly for small molecules on silicon and metals, r²SCAN+rVV10's energy from the gas was off by 0.38 eV on average (70% of their mean size), and too low in 16. Against seven measured activation energies of eliminations from silanes, halodisilanes and germanes in the gas, r²SCAN+rVV10 with zero-point terms was off by 0.18 eV on average (8%), and missed our mark on the changes between like reactions (0.28 eV off, or about 100% of their mean size). On those molecules ωB97M-V (7%) and CCSD(T) (5%) met our marks. The highest step of one atom's removal didn't predict the measured activation energies of eight whole etches of Si and SiO₂, and missed our mark. Three of those, all by halogens or their atoms, had a stage for which no path to a stable product was found, and the other five were off by 0.8 eV on average (about 80%). RPBE has no dispersion term, so can put a state that dispersion binds, as it does a large adsorbed molecule, far too high. The methods' agreement is therefore also counted without it. A value “on a cluster” is a hybrid's on the slab, corrected to the named method on a cluster that is cut from it, and so isn't independent of that hybrid's."], "members": [{"member": "Cl₃", "r²SCAN+rVV10": -0.22, "CCSD(T) on a cluster": -0.17, "HSE06-D3(BJ)": -0.18, "rev-vdW-DF2": -0.19, "RPBE": -0.01, "ωB97M-V": -0.19}, {"member": "F₃", "r²SCAN+rVV10": -0.23, "CCSD(T) on a cluster": -0.2, "HSE06-D3(BJ)": -0.2, "rev-vdW-DF2": -0.2, "RPBE": -0.03, "ωB97M-V": -0.21}, {"member": "HF₂", "r²SCAN+rVV10": -0.28, "CCSD(T) on a cluster": -0.27, "HSE06-D3(BJ)": -0.25, "rev-vdW-DF2": -0.24, "RPBE": -0.05, "ωB97M-V": -0.27}, {"member": "H₂(OH)", "r²SCAN+rVV10": -0.43, "CCSD(T) on a cluster": -0.38, "HSE06-D3(BJ)": -0.4, "rev-vdW-DF2": -0.4, "RPBE": -0.2, "ωB97M-V": -0.4}, {"member": "H₂Cl", "r²SCAN+rVV10": -0.25, "CCSD(T) on a cluster": -0.21, "HSE06-D3(BJ)": -0.23, "rev-vdW-DF2": -0.23, "RPBE": -0.06, "ωB97M-V": -0.22}, {"member": "H₂F", "r²SCAN+rVV10": -0.31, "CCSD(T) on a cluster": -0.29, "HSE06-D3(BJ)": -0.28, "rev-vdW-DF2": -0.27, "RPBE": -0.08, "ωB97M-V": -0.29}, {"member": "H₃", "r²SCAN+rVV10": -0.16, "CCSD(T) on a cluster": -0.11, "HSE06-D3(BJ)": -0.14, "rev-vdW-DF2": -0.14, "RPBE": 0.02, "ωB97M-V": -0.12}], "agreement": {"margin": 0.03, "all methods but CCSD(T) on a cluster and RPBE": {"on_each_member's_sign": {"agree": 7, "disagree": 0}, "on_each_pair's_order": {"agree": 16, "disagree": 0, "too_close_to_tell": 5}}, "all methods": {"on_each_member's_sign": {"agree": 4, "disagree": 0, "too_close_to_tell": 3}, "on_each_pair's_order": {"agree": 13, "disagree": 0, "too_close_to_tell": 8}}, "HSE06-D3(BJ) against r²SCAN+rVV10": {"on_each_member's_sign": {"agree": 7, "disagree": 0}, "on_each_pair's_order": {"agree": 16, "disagree": 0, "too_close_to_tell": 5}, "mean_difference": 0.0286, "mean_absolute_difference_as_percent_of_the_mean_size": 10.6, "mean_absolute_difference_in_changes_between_members_as_percent_of_their_mean_size": 7.7}, "rev-vdW-DF2 against r²SCAN+rVV10": {"on_each_member's_sign": {"agree": 7, "disagree": 0}, "on_each_pair's_order": {"agree": 16, "disagree": 0, "too_close_to_tell": 5}, "mean_difference": 0.03, "mean_absolute_difference_as_percent_of_the_mean_size": 11.2, "mean_absolute_difference_in_changes_between_members_as_percent_of_their_mean_size": 9.6}, "ωB97M-V against r²SCAN+rVV10": {"on_each_member's_sign": {"agree": 7, "disagree": 0}, "on_each_pair's_order": {"agree": 16, "disagree": 0, "too_close_to_tell": 5}, "mean_difference": 0.0257, "mean_absolute_difference_as_percent_of_the_mean_size": 9.6, "mean_absolute_difference_in_changes_between_members_as_percent_of_their_mean_size": 11.5}, "CCSD(T) on a cluster against r²SCAN+rVV10": {"on_each_member's_sign": {"agree": 7, "disagree": 0}, "on_each_pair's_order": {"agree": 16, "disagree": 0, "too_close_to_tell": 5}, "mean_difference": 0.0357, "mean_absolute_difference_as_percent_of_the_mean_size": 13.3, "mean_absolute_difference_in_changes_between_members_as_percent_of_their_mean_size": 19.2}, "RPBE against r²SCAN+rVV10": {"on_each_member's_sign": {"agree": 4, "disagree": 0, "too_close_to_tell": 3}, "on_each_pair's_order": {"agree": 13, "disagree": 0, "too_close_to_tell": 8}, "mean_difference": 0.21, "mean_absolute_difference_as_percent_of_the_mean_size": 78.2, "mean_absolute_difference_in_changes_between_members_as_percent_of_their_mean_size": 25.0}}}, {"quantity": "the reaction energy, in eV", "methods_and_checks": ["Plane-wave PAW DFT on slabs in the DFT code, with no zero-point terms. A learned potential proposed the structures, r²SCAN+rVV10 converged them, and any other method is a single point on those. Where 17 saddles from the same search were set against experiments, mostly for small molecules on silicon and metals, r²SCAN+rVV10's energy from the gas was off by 0.38 eV on average (70% of their mean size), and too low in 16. Against seven measured activation energies of eliminations from silanes, halodisilanes and germanes in the gas, r²SCAN+rVV10 with zero-point terms was off by 0.18 eV on average (8%), and missed our mark on the changes between like reactions (0.28 eV off, or about 100% of their mean size). On those molecules ωB97M-V (7%) and CCSD(T) (5%) met our marks. The highest step of one atom's removal didn't predict the measured activation energies of eight whole etches of Si and SiO₂, and missed our mark. Three of those, all by halogens or their atoms, had a stage for which no path to a stable product was found, and the other five were off by 0.8 eV on average (about 80%). RPBE has no dispersion term, so can put a state that dispersion binds, as it does a large adsorbed molecule, far too high. The methods' agreement is therefore also counted without it. A value “on a cluster” is a hybrid's on the slab, corrected to the named method on a cluster that is cut from it, and so isn't independent of that hybrid's."], "members": [{"member": "Cl₃", "r²SCAN+rVV10": -1.06, "CCSD(T) on a cluster": -0.93, "HSE06-D3(BJ)": -0.62, "rev-vdW-DF2": -0.86, "RPBE": -1.42, "ωB97M-V": -0.96}, {"member": "F₃", "r²SCAN+rVV10": -1.26, "CCSD(T) on a cluster": -1.29, "HSE06-D3(BJ)": -0.99, "rev-vdW-DF2": -1.09, "RPBE": -1.27, "ωB97M-V": -1.23}, {"member": "HF₂", "r²SCAN+rVV10": -1.44, "CCSD(T) on a cluster": -1.46, "HSE06-D3(BJ)": -1.17, "rev-vdW-DF2": -1.3, "RPBE": -1.46, "ωB97M-V": -1.44}, {"member": "H₂(OH)", "r²SCAN+rVV10": -1.3, "CCSD(T) on a cluster": -1.29, "HSE06-D3(BJ)": -1.01, "rev-vdW-DF2": -1.18, "RPBE": -1.38, "ωB97M-V": -1.31}, {"member": "H₂Cl", "r²SCAN+rVV10": -1.12, "CCSD(T) on a cluster": -1.06, "HSE06-D3(BJ)": -0.78, "rev-vdW-DF2": -0.99, "RPBE": -1.25, "ωB97M-V": -1.09}, {"member": "H₂F", "r²SCAN+rVV10": -1.32, "CCSD(T) on a cluster": -1.32, "HSE06-D3(BJ)": -1.04, "rev-vdW-DF2": -1.2, "RPBE": -1.34, "ωB97M-V": -1.32}, {"member": "H₃", "r²SCAN+rVV10": -0.98, "CCSD(T) on a cluster": -0.95, "HSE06-D3(BJ)": -0.7, "rev-vdW-DF2": -0.88, "RPBE": -1.02, "ωB97M-V": -0.98}], "agreement": {"margin": 0.03, "all methods but CCSD(T) on a cluster and RPBE": {"on_each_member's_sign": {"agree": 7, "disagree": 0}, "on_each_pair's_order": {"agree": 18, "disagree": 1, "too_close_to_tell": 2}}, "all methods": {"on_each_member's_sign": {"agree": 7, "disagree": 0}, "on_each_pair's_order": {"agree": 12, "disagree": 5, "too_close_to_tell": 4}}, "HSE06-D3(BJ) against r²SCAN+rVV10": {"on_each_member's_sign": {"agree": 7, "disagree": 0}, "on_each_pair's_order": {"agree": 18, "disagree": 1, "too_close_to_tell": 2}, "mean_difference": 0.31, "mean_absolute_difference_as_percent_of_the_mean_size": 25.6, "mean_absolute_difference_in_changes_between_members_as_percent_of_their_mean_size": 31.7}, "rev-vdW-DF2 against r²SCAN+rVV10": {"on_each_member's_sign": {"agree": 7, "disagree": 0}, "on_each_pair's_order": {"agree": 19, "disagree": 0, "too_close_to_tell": 2}, "mean_difference": 0.14, "mean_absolute_difference_as_percent_of_the_mean_size": 11.6, "mean_absolute_difference_in_changes_between_members_as_percent_of_their_mean_size": 20.2}, "ωB97M-V against r²SCAN+rVV10": {"on_each_member's_sign": {"agree": 7, "disagree": 0}, "on_each_pair's_order": {"agree": 19, "disagree": 0, "too_close_to_tell": 2}, "mean_difference": 0.0214, "mean_absolute_difference_as_percent_of_the_mean_size": 2.0, "mean_absolute_difference_in_changes_between_members_as_percent_of_their_mean_size": 20.2}, "CCSD(T) on a cluster against r²SCAN+rVV10": {"on_each_member's_sign": {"agree": 7, "disagree": 0}, "on_each_pair's_order": {"agree": 17, "disagree": 0, "too_close_to_tell": 4}, "mean_difference": 0.0257, "mean_absolute_difference_as_percent_of_the_mean_size": 3.3, "mean_absolute_difference_in_changes_between_members_as_percent_of_their_mean_size": 32.2}, "RPBE against r²SCAN+rVV10": {"on_each_member's_sign": {"agree": 7, "disagree": 0}, "on_each_pair's_order": {"agree": 15, "disagree": 4, "too_close_to_tell": 2}, "mean_difference": -0.0943, "mean_absolute_difference_as_percent_of_the_mean_size": 7.8, "mean_absolute_difference_in_changes_between_members_as_percent_of_their_mean_size": 63.9}}}]}